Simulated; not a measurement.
{"formula": "NaLa2(CO3)3F", "space_group": "P-6m2", "property": "large polarons", "method": {"name": "r²SCAN, by Fröhlich's model and Feynman's solution of it, from the band masses, the Born charges and the vibrations at Γ", "program": "dft", "known_error": "In our tests on six simple semiconductors and halides, the electrons' coupling lay within 20% of the value that follows from measurements in five (listed by Devreese, arXiv:cond-mat/0004497) and was half of it in CuCl (whose measured phonon we took from memory), and holes, edges of d or f bands and compounds of Pb, Bi or Po weren't tested."}, "notes": ["Masses are in electron masses, at the polar phonons' energy from each band edge, and α is the Fröhlich coupling. The model leaves out short-range forces, which can trap a carrier whatever its α.", "The remaining notes are on the crystal's structure and ground state.", "The gap in r²SCAN is typically 20 to 30% too narrow, by our tests."], "values": {"electron_frohlich_coupling": 7.23, "electron_polaron_binding_meV": null, "electron_polaron_mass_m_e": null, "hole_frohlich_coupling": 6.82, "hole_polaron_binding_meV": null, "hole_polaron_mass_m_e": null, "mean_longitudinal_polar_phonon_meV": 53}, "structure": {"cell": {"a": 5.099, "c": 8.657}, "sites": [["Na", "1a", 0, 0, 0], ["La", "2h", "1/3", "2/3", 0.2749], ["C", "1b", 0, 0, 0.5], ["C", "2i", "2/3", "1/3", 0.1938], ["O", "3k", 0.1456, 0.8544, 0.5], ["O", "6n", 0.8119, 0.1881, 0.1964], ["F", "1c", "1/3", "2/3", 0]], "relaxed_in": "r²SCAN", "starting_structure": "a calculated one from the Open Quantum Materials Database"}, "ground_state": {"method": "r²SCAN", "program": "dft", "energy_above_hull_meV_per_atom": 0, "magnetic_order": "none"}, "notes_on_the_results": {"notes": ["ε∞ is 2.98 and ε₀ is 9.87, and 1/ε∞ − 1/ε₀, as a mean over directions, is 0.235. The longitudinal polar modes that screen most lie between 33 and 190 meV. One mean stands for them only roughly.", "Electrons, at Γ: the conductivity mass is 3.4, and α uses ⟨√m⟩² = 3.4. Summed over the polar modes, α is 7.23, and with a mean phonon of 53 meV the length √(ħ/2mω) is 4.6 Å. The polaron is bound by 450 meV, and its mass is 58. The polaron's binding and mass count as no value, since so strongly coupled a carrier may well trap itself and hop, which a large polaron's model doesn't describe.", "Holes, at A: the conductivity mass is 2.2, and α uses ⟨√m⟩² = 2.9. Summed over the polar modes, α is 6.82, and with a mean phonon of 52 meV the length √(ħ/2mω) is 5.1 Å. The polaron is bound by 406 meV, and its mass is 210. With the band's anisotropy, the coupling is taken to add to the polaron's mass as α = 9.71 would in a round band. By direction and band, the masses run from about 1.4 to 39 or more, so one mass stands for them only roughly. The polaron's binding and mass count as no value, since so strongly coupled a carrier may well trap itself and hop, which a large polaron's model doesn't describe."]}, "run_times": {"this_property": ["r²SCAN DFPT Γ-point phonons, permittivity and Born charges with their ground state (16 atoms, 75 k-points): 3.8 min on 16 vCPUs (Intel Xeon).", "r²SCAN single point with band energies, 3 runs (16 atoms, 75 k-points): from 7 s (bands at 12 k-points) to 14 s (bands at 42 k-points) on 4 vCPUs (AMD EPYC), summing to 35 s.", "Together these used 62 vCPU-minutes."]}}